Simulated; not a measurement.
{"formula": "LiMnPO4", "space_group": "Cmcm", "property": "magnetocrystalline anisotropy and orbital moments", "method": {"name": "r²SCAN with spin–orbit coupling, in the projected form, by second variation, without the spins' canting", "program": "dft", "known_error": "On insulators with first-row d³ or high-spin d⁵ ions in our tests, it missed the measured anisotropy by up to 0.35 meV per magnetic atom. On eight of those in the DFT code, second variation missed by up to 0.13 meV, which was half of that crystal's measured value, and gave the wrong sign for one with a tiny anisotropy. r²SCAN has no unique form for spins that can tilt. On 60 random magnets with small cells, in the DFT code but with older PAW data and coarser k-meshes, the spin–orbit part in its multicollinear form, which we trust less, differed from the projected form's by a median of 21%, and had the other sign for 6."}, "notes": ["These values belong to the calculated collinear order, which may well not be the real one, and another order would have others.", "Spin–orbit coupling is added to the collinear state by second variation. In r²SCAN the spin moments within atomic spheres are Mn ±4.22 μB. This calculation leaves out the U, so its moments and gap differ from the ground state's. Without spin–orbit coupling, and on a rough k-mesh, the gap is about 3.6 eV.", "The anisotropy is for 0 K, and includes the dipolar energy.", "The remaining notes are on the crystal's structure and ground state.", "In our tests on oxides of divalent Mn or Ni, the gap in r²SCAN with a U was mostly too narrow, by up to 1.8 eV.", "r²SCAN+U can choose the wrong magnetic order, or give one to a crystal that really has none."], "caution": "Some of these results are doubtful; see the notes after them.", "structure": {"cell": {"a": 5.59, "b": 8.386, "c": 6.227}, "sites": [["Li", "4c", 0, 0.3354, 0.25], ["Mn", "4a", 0, 0, 0], ["P", "4c", 0, 0.6459, 0.25], ["O", "8f", 0, 0.2521, 0.5473], ["O", "8g", 0.2214, 0.5316, 0.25]], "relaxed_in": "r²SCAN+U (U = 1.7 eV on Mn)", "starting_structure": "a calculated one from the Materials Cloud three-dimensional crystals database, as copied in the data set Massive Atomic Diversity"}, "values": {"anisotropy_constant_MJ_per_m3": 0.043, "anisotropy_energy_meV_per_magnetic_atom": 0.02, "easy_axis": "b", "hard_axis": "c", "direction_is_clear_of_the_known_error": false}, "ground_state": {"method": "r²SCAN+U", "program": "dft", "energy_above_hull_meV_per_atom": 17, "magnetic_order": "antiferromagnetic"}, "notes_on_the_results": {"notes": ["In the calculated order, spins are opposed in all of the Mn–Mn pairs at 3.11 Å. The real crystal's pattern can be another.", "The easiest direction comes out as b. Spins along a cost 0.0195 meV per magnetic atom more, and along c, the hardest, 0.1532. The barrier between the first two is K = 0.043 MJ/m³. K is less than semilocal functionals usually miss by in an insulator, so which direction is easier isn't settled.", "In meV per magnetic atom, the energy along a less that along b is made of +0.0120 from spin–orbit coupling in second variation and +0.0075 from the dipolar fields between the atoms (without a sample's shape). Half the change in each element's spin–orbit energy is Li +0.0000, Mn +0.0115, P +0.0013, O −0.0005. That splits what two elements cause together equally between them, and would add up to the first part if second order were exact.", "Orbital moments projected on orthogonalised (Löwdin) atomic orbitals are all under 0.002 μB.", "The dipolar part is summed over the spin density of the run without spin–orbit coupling. It leaves out each atom's field on itself, taking an atom to be all the points that lie nearest to it. With touching spheres as the atoms, it would be +0.0025 meV per magnetic atom, in place of +0.0075.", "In its projected form, r²SCAN sees the spin density only along the direction that is being tested, so a tilt of the spins away from that direction has no exchange field. Symmetry lets the spins cant when they lie along some of these directions. The projected form leaves out the energy of that canting, which can exceed the whole anisotropy, and reverse its sign. Second variation in the multicollinear form, which includes canting but can also give an ion a false anisotropy, above all one of spin ½, would make the whole energy along a less that along b +0.0290 meV per magnetic atom, in place of +0.0195.", "The finest k-mesh has 512 points, with a smearing of 0.05 eV. The directions are compared by their free energies at that smearing. The PAW data and the cutoff, of 594 eV, are the defaults of the DFT code.", "The remaining notes are on the crystal's structure and ground state.", "The crystal lies 17 meV per atom above another structure of this formula, a measured one (COD 9011037) in space group Pnma."]}, "run_times": {"this_property": ["r²SCAN single point (14 atoms, 64 k-points, spin-polarised): 9 s on 4 vCPUs (Intel Xeon).", "NumPy and SciPy, dipolar sum over the spin density: 6 s on 4 vCPUs (Intel Xeon).", "r²SCAN single point with force-theorem magnetic anisotropy, continued from the converged state, 3 runs (14 atoms, 64 k-points, spin-polarised): from 29 s to 1.9 min (512-point k-mesh for the non-self-consistent bands) on 4 vCPUs (Intel Xeon), summing to 3.8 min.", "Together these used 16 vCPU-minutes."]}}